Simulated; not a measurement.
{"formula": "Hg2PdPuO6", "space_group": "C2/m", "property": "effective masses", "method": {"name": "r²SCAN without spin–orbit coupling or phonons, as the bare bands' conductivity masses, averaged over each edge's carriers at 300 K", "program": "The DFT code and BoltzTraP2 26.3.1", "known_error": "We have no test on magnets or on bands as narrow as its electrons', whose masses depend strongly on the functional, and whose real carriers often hop as small polarons."}, "notes": ["A carrier's mass is the harmonic mean over directions.", "The distance to the next band is the least at one k-point, among the states within 0.1 eV of the edge.", "The masses are averaged over magnetic domains.", "The moments are held in their order, which a real crystal may have lost at 300 K. Another order, even of nearly the same energy, can halve or double a heavy mass.", "In reality an actinide's 5f bands are much changed by spin–orbit coupling and by correlation, which are left out, so the figures for any edge that is made of them are only a rough guide.", "The remaining notes are on the crystal's structure and ground state.", "A partly filled 5f shell has several states in r²SCAN, and a calculation can end in one that is up to 0.1 eV per atom above the lowest, with another gap and another ranking of the magnetic orders.", "r²SCAN puts the filled 5f levels of plutonium too high and the empty ones too low, so the real gap may be much wider than r²SCAN's, as it was by 1.5 to 2 eV in our tests of three dioxides.", "The ground state leaves out spin–orbit coupling, which may narrow its gap.", "r²SCAN can choose the wrong magnetic order, or give one to a crystal that really has none."], "caution": "Some of these results are doubtful; see the notes after them.", "structure": {"cell": {"a": 10.639, "b": 5.719, "c": 4.895, "beta": 111.66}, "sites": [["Hg", "4i", 0.2176, 0, 0.6984], ["Pd", "2a", 0, 0, 0], ["Pu", "2d", 0, 0.5, 0.5], ["O", "4i", 0.3374, 0, 0.1676], ["O", "8j", 0.091, 0.2327, 0.3122]], "relaxed_in": "r²SCAN", "starting_structure": "a calculated one from the Alexandria database"}, "values": {"electron_mass_mₑ": 8.0, "electron_masses_by_direction_mₑ": {"at 8° from c": 6.4, "along b": 6.7, "at 8° from the normal to the bc plane": 14}, "electron_density_of_states_mass_mₑ": 8.9, "effective_density_of_conduction_states_at_300_K_per_cm3": 6.7e+20, "distance_to_the_next_conduction_band_of_its_spin_eV": 0.01, "hole_mass_mₑ": 3.0, "hole_masses_by_direction_mₑ": {"along b": 1.6, "at 6° from c": 3.1, "at 6° from the normal to the bc plane": 18}, "hole_density_of_states_mass_mₑ": 8.4, "effective_density_of_valence_states_at_300_K_per_cm3": 6.1e+20, "distance_to_the_next_valence_band_of_its_spin_eV": 0.0}, "ground_state": {"method": "r²SCAN", "program": "dft", "energy_above_hull_meV_per_atom": 103, "magnetic_order": "antiferromagnetic"}, "notes_on_the_results": {"notes": ["The gap of these bands, 0.99 eV, is well under HSE06's, 2.00, so their edges may be other states than the real ones, or have other shapes.", "The magnetic cell is twice as large as the crystal's primitive cell. That folds the bands, so the next band can be the same one, brought from another wavevector.", "The remaining notes are on the crystal's structure and ground state.", "The ground state's moments on plutonium are the spins alone, without the orbital moments that spin–orbit coupling brings. The real moments on plutonium, and their order, may be quite different, or they may vanish."]}, "run_times": {"this_property": ["r²SCAN single point with band energies, 5 runs (20 atoms, 168 k-points, spin-polarised): from 2.9 min (bands at 267 k-points) to 4.8 min (bands at 320 k-points) on 16 vCPUs (Intel Xeon), summing to 20 min.", "BoltzTraP2, band interpolation and Boltzmann transport (20 atoms, 18 bands, 640 irreducible k-points): 14 s on 4 vCPUs (AMD EPYC).", "Together these used 5.4 vCPU-hours."]}}